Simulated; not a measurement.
{"formula": "Ac2CoRhO6", "space_group": "P2_1/c", "property": "plasma frequency and Fermi velocity", "method": {"name": "r²SCAN+U (U = 2.3 eV on Co)", "program": "The DFT code and BoltzTraP2 26.3.1", "known_error": "In our tests on 28 metals, its plasma frequencies missed the measured ones by 13% in the median and were mostly too high, most of all in the magnets Fe and FeSn, at 1.7 and 2.6 times the measured."}, "notes": ["BoltzTraP2 interpolated the bands from 586 irreducible k-points. The sums over the Fermi surface are at 300 K, without spin–orbit coupling. The plasma frequency is Drude's, unscreened. All electrons are taken to have one mean free path λ, which isn't calculated. Correlations that make electrons heavier are left out.", "These figures depend on the U, and this method can leave a real Mott insulator metallic.", "These are the figures of the magnetic order that is given, and can change much with that order.", "The remaining notes are on the crystal's structure and ground state.", "The magnetic orders were compared without spin–orbit coupling, which is strong on Rh, and can change which is lowest.", "r²SCAN+U can choose the wrong magnetic order, or give one to a crystal that really has none."], "caution": "Some of these results are doubtful; see the notes after them.", "structure": {"cell": {"a": 5.684, "b": 5.703, "c": 9.798, "beta": 125.5}, "sites": [["Co", "2a", 0, 0, 0], ["Rh", "2d", 0.5, 0, 0.5], ["Ac", "4e", 0.2554, 0.0248, 0.7498], ["O", "4e", 0.1949, 0.0112, 0.2542], ["O", "4e", 0.2591, 0.7188, 0.0317], ["O", "4e", 0.3149, 0.2211, 0.0318]], "relaxed_in": "r²SCAN+U (U = 2.3 eV on Co)", "starting_structure": "a calculated one from the Alexandria database"}, "values": {"plasma_frequency_eV": 0.37, "rms_fermi_velocity_1e5_m_per_s": 0.78, "resistivity_times_mean_free_path_1e-16_ohm_m2": 315, "lowest_plasma_frequency_eV": 0.33, "highest_plasma_frequency_eV": 0.41, "resistivity_times_mean_free_path_along_best_axis_1e-16_ohm_m2": 262, "resistivity_times_mean_free_path_along_worst_axis_1e-16_ohm_m2": 438, "spin_polarisation_of_current_percent": -100}, "ground_state": {"method": "r²SCAN+U", "program": "dft", "energy_above_hull_meV_per_atom": 0, "magnetic_order": "ferromagnetic"}, "notes_on_the_results": {"notes": ["The plasma frequency is 0.41 eV at 19° from the normal to the ab plane, 0.36 along b and 0.33 at 19° from a, with a root mean square of 0.37.", "The resistivity times λ is 262 × 10⁻¹⁶ Ω m² at 21° from the normal to the ab plane, 291 along b and 438 at 14° from [10−1], with a harmonic mean of 315.", "The mean plasma frequency is 0.00 eV for the majority spin and 0.37 eV for the minority spin, which add in squares. In these sums the two spins have 0.00 and 0.11 states per eV and atom. With one relaxation time, the current's spin polarisation is 100%, in favour of the minority spin.", "In this method it has few carriers, whose number rests on a slight overlap of the bands, so these figures are only rough.", "The remaining notes are on the crystal's structure and ground state.", "The crystal comes out as a metal with its U, which suits insulators: a U favours moments, and an order of charges or orbitals that would open a gap can be missed."]}, "run_times": {"this_property": ["r²SCAN+U single point with band energies, 6 runs (20 atoms, 350 k-points, spin-polarised): from 2.3 min (bands at 84 k-points) to 4.8 min (bands at 320 k-points) on 16 vCPUs (Intel Xeon), summing to 22 min.", "BoltzTraP2, band interpolation and Boltzmann transport, 3 runs (20 atoms, 10 bands): from 3 s (84 irreducible k-points) to 4 s (586 irreducible k-points) on 4 vCPUs (Intel Xeon), summing to 10 s.", "Together these used 5.7 vCPU-hours."]}}